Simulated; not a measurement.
{"formula": "NiCu4Zn4", "space_group": "I4/mmm", "property": "relaxed structure and formation energy", "method": {"name": "r²SCAN", "program": "dft", "known_error": "On alloys and other crystals with few anions or none in our tests, it missed measured formation enthalpies by 0.05 eV per atom and volumes by 1.5% on average. Its competing phases and elements may have used any of our builds. Put on one zero, their energies agreed within 0.13 meV per atom in nine of ten, but about one magnetic run in fifty ended in another state."}, "notes": ["A learned potential took the relaxation's first steps, and DFT finished it. No distortion of lower symmetry was looked for, except any that an order of spins or orbitals brings, so the crystal may be unstable against one.", "The hull is built from a list of measured and predicted phases of these elements, in the same method. Most of those were relaxed by a learned potential and then loosely by DFT, which in a few left the potential's cell as it was.", "In our tests the cohesive energies of 22 transition metals missed by 0.4 eV per atom on average, and a compound carries its elements' errors in proportion.", "The states at the Fermi level are averaged over about 0.1 eV.", "The formation energy is relative to ferromagnetic fcc Ni, fcc Cu and hcp Zn.", "Our list of phases has no other structure of this formula, so none was compared."], "structure": {"cell": {"a": 7.814, "c": 3.582}, "sites": [["Ni", "2a", 0, 0, 0], ["Cu", "8i", 0.3349, 0, 0], ["Zn", "8h", 0.3353, 0.3353, 0]], "relaxed_in": "r²SCAN", "before_relaxation": {"source": "a calculated one from the Alexandria database", "space_group": "I4/mmm", "cell": {"a": 8.111, "c": 3.484}, "sites": [["Ni", "2a", 0, 0, 0], ["Cu", "8i", 0.3355, 0, 0], ["Zn", "8h", 0.3364, 0.3364, 0]]}}, "values": {"formation_energy_eV_per_atom": -0.104, "energy_above_hull_meV_per_atom": 30, "cohesive_energy_eV_per_atom": 3.01, "band_gap_eV": 0.0, "states_at_fermi_level_per_eV_per_atom": 0.34, "unenhanced_sommerfeld_coefficient_mJ_per_K2_per_mol_of_atoms": 0.81, "density_g_per_cm3": 8.72, "volume_Å3_per_atom": 12.15, "magnetic_order": "none", "dimensions_of_bonding": 3, "is_polar": false, "nearest_neighbours_Å": {"Ni–Zn": 2.55, "Cu–Cu": 2.56}, "neighbours": {"Ni": "8 Zn at 2.55 Å and 4 Cu at 2.62 Å [cuboctahedron]", "Cu": "5 Cu (4 at 2.56 and 1 at 2.58 Å), 6 Zn (4 at 2.58 and 2 at 2.62 Å) and 1 Ni at 2.62 Å [cuboctahedron]", "Zn": "2 Ni at 2.55 Å, 4 Zn (2 at 2.57 and 2 at 2.60 Å) and 6 Cu (4 at 2.58 and 2 at 2.62 Å) [cuboctahedron]"}, "shortest_distances_of_other_pairs_Å": {"Ni–Ni": 3.58}, "lowest_mixture_of_other_formulas": [{"formula": "Cu3Zn", "space_group": "Pm-3m", "share_of_atoms": 0.398, "formation_energy_eV_per_atom": -0.076, "structure_is_by_analogy": true}, {"formula": "Cu5Zn8", "space_group": "I-43m", "share_of_atoms": 0.38, "formation_energy_eV_per_atom": -0.126, "structure_is_from": "the Materials Project"}, {"formula": "NiZn", "space_group": "P4/mmm", "share_of_atoms": 0.222, "formation_energy_eV_per_atom": -0.254, "structure_is_from": "the Materials Project"}], "energy_above_that_mixture_meV_per_atom": 30}, "notes_on_the_results": {"notes": ["No lower state came from starting with parallel or opposed spins."]}, "run_times": {"relaxation_and_ground_state": ["The learned potential PET-OMat, first guess at the structure, which DFT may not use (9 atoms): 10 s on 4 vCPUs (AMD EPYC).", "r²SCAN single point, 8 runs: from 5 s (9 atoms, 360 k-points, light settings) to 16 s (18 atoms, 160 k-points, spin-polarised, light settings) on 4 vCPUs (AMD EPYC), summing to 78 s.", "r²SCAN single point, 2 runs (18 atoms, spin-polarised, light settings): 13 s (160 k-points) and 14 s (180 k-points) on 16 vCPUs (AMD EPYC).", "r²SCAN relaxation (9 atoms, 375 k-points, 6 steps): 17 s on 4 vCPUs (AMD EPYC).", "r²SCAN relaxation (9 atoms, 1,029 k-points, 6 steps): 14 s on 16 vCPUs (AMD EPYC).", "r²SCAN single point with band energies (9 atoms, 375 k-points, bands at 229 k-points): 9 s on 16 vCPUs (AMD EPYC).", "Together these used 20 vCPU-minutes."]}}